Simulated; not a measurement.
{"material": "amorphous Nb₀.₆Sc₀.₄O₂.₁ on GaN", "family": "amorphous insulators on GaN and silicon carbide", "design": {"channel": "GaN", "host": "Nb", "guest": "Sc", "share": 0.4, "nitrogen": 0}, "what": "one cell of amorphous Nb₀.₆Sc₀.₄O₂.₁", "formula": "Nb19Sc13O67", "method": "Quenched from the melt with the learned potential PET-MAD, which also gave the vibrations, and relaxed with its cell in r²SCAN (our DFT code). The gap with vibrations is from one snapshot, so its difference from the gap at rest is noisy. A gap is at Γ. It passes over one filled level for every 20 anions, and up to as many empty ones that are spread over fewer than ten atoms. The number of empty levels that are passed over is 1 in r²SCAN, 1 in HSE06, and in dielectric-dependent PBE0 1 at rest and 3 in the snapshot. So those four gaps may not all end on the same level. With 1 empty level passed over in each, and the same filled ones, the gaps would be 3.54, 4.61, 5.45 and 5.17 eV. Our DFT code is version 0.2.0, and VASP is version 6.6.1, in our patched build r10. PET-MAD gives forces in two ways, as the gradient of its energy and by a quicker direct prediction, which needn't agree with it. This cell was quenched with the gradient, and the glasses in the method's own check against measurements with the direct forces. The optical permittivity is from r²SCAN in VASP.", "check_against_measurements": {"summary": "Barriers for holes were compared with 18 photoemission values from three groups, mostly of simple oxides on GaN. A change of insulator within one group's values was 0.63 eV off, against 1.03 eV for predicting no change, but among the metal oxides alone it was hardly better than predicting no change. Barriers for electrons failed the same check (1.6 eV off, no better than no change), and oxynitrides, the interface's own dipole and the other properties are unchecked.", "properties": {"barrier for holes": {"bar": "missed, with an error in a change of 0.63 eV, where 0.5 was allowed and predicting no change gives 1.03", "least_change_taken_as_resolved": "0.65 eV"}}, "failed": {"barrier for electrons": "an error in a change of 1.63 eV, against a bar of 0.50 and 1.60 for predicting no change"}}, "known_limit": "Against 12 measured cases on GaN and SiC, ten of this method's conduction edges were within about 0.8 eV, as often high as low. MgO's was about 3 eV too low, and that of an oxide of Al and Ti 1.5 eV too high. So a change in the barrier for electrons between insulators was no better than predicting none.", "caveats": ["By our own rule, a cell is partly crystallised if its cations' strongest Bragg peak is over half a perfect crystal's. Glassy ones have 0.15 to 0.4 of it, and some lie between.", "The hybrid's gaps of these glasses can miss those of real films by about 2 eV either way. Silica's is 9.9 eV against a measured 8.9 (Afanas'ev and Stesmans, 2000), and MgO's barriers on GaN are 2.3 eV for holes and 0.1 for electrons, against a measured 1.2 and 2.8 (Supardan and colleagues, 2019)."], "quench_ps": 13.8, "partly_crystallised": false, "density_g_cm3": 3.953, "optical_permittivity_zz": 3.893, "gap_ev": {"r2scan": 3.538, "hse06": 4.613, "dielectric_dependent_pbe0": 5.447, "dielectric_dependent_pbe0_with_vibrations": null}, "cations": {"Nb": {"anions_around": 5.684, "median_bond_angstrom": 1.958}, "Sc": {"anions_around": 5.923, "median_bond_angstrom": 2.109}}, "largest_force_left_ev_angstrom": 0.035, "structure_from_learned_potential": {"lattice_angstrom": [[11.356, 0.0, 0.0], [0.0, 11.356, 0.0], [0.0, 0.0, 11.356]], "sites_fractional": [["O", 0.5191, 0.8842, 0.2372], ["Sc", 0.9877, 0.1657, 0.6601], ["O", 0.6402, 0.8883, 0.0506], ["O", 0.7274, 0.0285, 0.3087], ["Nb", 0.1277, 0.5261, 0.9356], ["Sc", 0.0541, 0.2111, 0.1763], ["O", 0.0493, 0.1405, 0.476], ["Sc", 0.3128, 0.1332, 0.1163], ["O", 0.7185, 0.7937, 0.7828], ["O", 0.6987, 0.6903, 0.1879], ["Nb", 0.8755, 0.0638, 0.3957], ["O", 0.2358, 0.538, 0.3138], ["O", 0.8387, 0.9839, 0.902], ["O", 0.7777, 0.3099, 0.9082], ["O", 0.8303, 0.7131, 0.9722], ["Nb", 0.589, 0.5735, 0.8186], ["Nb", 0.4488, 0.1076, 0.7989], ["Nb", 0.198, 0.8252, 0.4724], ["O", 0.0051, 0.1493, 0.8357], ["Nb", 0.1968, 0.4076, 0.6015], ["O", 0.165, 0.7609, 0.1858], ["O", 0.2709, 0.3938, 0.9128], ["O", 0.3566, 0.4449, 0.5765], ["Nb", 0.7421, 0.2679, 0.0592], ["O", 0.3291, 0.7738, 0.4056], ["O", 0.2727, 0.2493, 0.5044], ["O", 0.5222, 0.4233, 0.8486], ["O", 0.1253, 0.2845, 0.6874], ["O", 0.2632, 0.9972, 0.5325], ["O", 0.0279, 0.5924, 0.0613], ["O", 0.982, 0.0564, 0.2477], ["O", 0.4093, 0.9598, 0.7349], ["Nb", 0.8378, 0.651, 0.1213], ["O", 0.708, 0.1087, 0.0693], ["O", 0.9439, 0.5846, 0.282], ["O", 0.5775, 0.3189, 0.0601], ["O", 0.7494, 0.5419, 0.781], ["O", 0.4094, 0.189, 0.9487], ["O", 0.0764, 0.0066, 0.6833], ["Sc", 0.4603, 0.3068, 0.534], ["Sc", 0.5446, 0.7316, 0.1056], ["Nb", 0.2358, 0.968, 0.7121], ["Nb", 0.0989, 0.5451, 0.2181], ["O", 0.4398, 0.5169, 0.0529], ["O", 0.8341, 0.1347, 0.5516], ["O", 0.0845, 0.4699, 0.5034], ["Sc", 0.8837, 0.4152, 0.8196], ["O", 0.0536, 0.3884, 0.2329], ["Nb", 0.3684, 0.5144, 0.2113], ["Sc", 0.2247, 0.8209, 0.0112], ["O", 0.8864, 0.332, 0.6615], ["O", 0.2202, 0.6666, 0.8974], ["O", 0.6899, 0.3112, 0.2449], ["O", 0.3852, 0.788, 0.0561], ["O", 0.9204, 0.7994, 0.2037], ["O", 0.042, 0.3821, 0.9109], ["O", 0.4888, 0.2149, 0.385], ["Sc", 0.2954, 0.6565, 0.7365], ["Nb", 0.6999, 0.915, 0.8939], ["O", 0.8897, 0.66, 0.6221], ["O", 0.6405, 0.3296, 0.5385], ["O", 0.2126, 0.167, 0.2715], ["Nb", 0.7978, 0.3147, 0.5183], ["O", 0.9729, 0.8197, 0.7919], ["O", 0.2185, 0.5141, 0.095], ["O", 0.8692, 0.2539, 0.3726], ["O", 0.9219, 0.9268, 0.4436], ["Nb", 0.527, 0.2893, 0.247], ["O", 0.1942, 0.9102, 0.861], ["O", 0.4292, 0.6607, 0.2322], ["O", 0.275, 0.9672, 0.1312], ["O", 0.3731, 0.3213, 0.1496], ["O", 0.4788, 0.209, 0.6819], ["O", 0.0554, 0.9215, 0.0432], ["Sc", 0.8627, 0.4027, 0.2658], ["O", 0.8074, 0.4867, 0.1134], ["Nb", 0.0479, 0.8932, 0.2032], ["O", 0.1876, 0.5171, 0.7293], ["Sc", 0.3416, 0.8331, 0.2328], ["O", 0.2343, 0.7966, 0.6442], ["O", 0.4797, 0.4386, 0.3124], ["O", 0.2696, 0.1232, 0.7809], ["O", 0.8915, 0.2666, 0.133], ["O", 0.832, 0.4619, 0.4439], ["Sc", 0.0148, 0.9746, 0.8695], ["Nb", 0.4257, 0.3695, 0.9766], ["Sc", 0.9568, 0.593, 0.4772], ["Nb", 0.201, 0.1214, 0.4307], ["O", 0.4697, 0.6419, 0.7303], ["Nb", 0.8742, 0.6984, 0.7799], ["O", 0.9792, 0.575, 0.8392], ["O", 0.1606, 0.9385, 0.347], ["O", 0.0847, 0.7148, 0.4465], ["O", 0.4985, 0.1168, 0.1798], ["O", 0.6, 0.0377, 0.8435], ["Nb", 0.6194, 0.0035, 0.1857], ["O", 0.1593, 0.1847, 0.0411], ["Sc", 0.1517, 0.2429, 0.8718], ["O", 0.5927, 0.6571, 0.9509]]}, "structure_after_r2scan": {"lattice_angstrom": [[11.284, -0.103, -0.279], [-0.103, 11.08, -0.17], [-0.279, -0.17, 11.507]], "sites_fractional": [["O", 0.517, 0.8999, 0.2451], ["Sc", 0.0046, 0.1729, 0.6579], ["O", 0.6465, 0.881, 0.0715], ["O", 0.7446, 0.0316, 0.3081], ["Nb", 0.1289, 0.5374, 0.9578], ["Sc", 0.0682, 0.2303, 0.1728], ["O", 0.072, 0.1603, 0.484], ["Sc", 0.3189, 0.1462, 0.1136], ["O", 0.7075, 0.7652, 0.7698], ["O", 0.6844, 0.6618, 0.177], ["Nb", 0.8939, 0.0722, 0.3914], ["O", 0.2435, 0.5398, 0.3256], ["O", 0.8096, 0.9764, 0.9047], ["O", 0.7792, 0.2935, 0.8985], ["O", 0.7999, 0.7145, 0.9698], ["Nb", 0.5993, 0.6082, 0.8016], ["Nb", 0.4269, 0.0716, 0.81], ["Nb", 0.1975, 0.8082, 0.4731], ["O", 0.0103, 0.1668, 0.8334], ["Nb", 0.2057, 0.4251, 0.6045], ["O", 0.1541, 0.7659, 0.1852], ["O", 0.2746, 0.413, 0.9214], ["O", 0.3448, 0.3709, 0.5435], ["Nb", 0.7475, 0.2748, 0.0504], ["O", 0.3389, 0.7812, 0.425], ["O", 0.3447, 0.1309, 0.478], ["O", 0.5224, 0.4603, 0.8539], ["O", 0.142, 0.3058, 0.6956], ["O", 0.1994, 0.9712, 0.5438], ["O", 0.0198, 0.5998, 0.0713], ["O", 0.0049, 0.0782, 0.256], ["O", 0.3602, 0.9044, 0.7676], ["Nb", 0.8247, 0.6417, 0.1132], ["O", 0.704, 0.1144, 0.0741], ["O", 0.9252, 0.5824, 0.2772], ["O", 0.578, 0.3225, 0.0487], ["O", 0.7551, 0.5349, 0.7793], ["O", 0.3902, 0.1855, 0.9342], ["O", 0.0292, 0.9932, 0.694], ["Sc", 0.4739, 0.2501, 0.54], ["Sc", 0.5275, 0.7273, 0.104], ["Nb", 0.1881, 0.9508, 0.714], ["Nb", 0.0969, 0.5777, 0.2356], ["O", 0.4524, 0.5404, 0.0638], ["O", 0.8504, 0.1283, 0.5449], ["O", 0.0804, 0.4812, 0.5109], ["Sc", 0.8895, 0.4051, 0.8251], ["O", 0.0575, 0.4087, 0.2374], ["Nb", 0.3687, 0.5204, 0.2255], ["Sc", 0.2078, 0.8392, 0.0208], ["O", 0.8994, 0.3347, 0.6599], ["O", 0.2132, 0.6741, 0.9027], ["O", 0.7012, 0.3258, 0.2335], ["O", 0.3696, 0.7911, 0.066], ["O", 0.9046, 0.7966, 0.1922], ["O", 0.0503, 0.3863, 0.9212], ["O", 0.5345, 0.223, 0.379], ["Sc", 0.3224, 0.7054, 0.7605], ["Nb", 0.6871, 0.8745, 0.9071], ["O", 0.9021, 0.6757, 0.6134], ["O", 0.653, 0.3107, 0.563], ["O", 0.2242, 0.1856, 0.2698], ["Nb", 0.8037, 0.312, 0.5206], ["O", 0.9546, 0.8201, 0.8199], ["O", 0.2178, 0.5329, 0.1122], ["O", 0.8755, 0.2523, 0.3707], ["O", 0.9617, 0.9227, 0.3943], ["Nb", 0.5393, 0.3003, 0.2436], ["O", 0.1592, 0.9254, 0.8752], ["O", 0.4264, 0.6747, 0.2439], ["O", 0.2785, 0.9782, 0.1306], ["O", 0.3813, 0.3387, 0.1463], ["O", 0.4869, 0.1547, 0.6952], ["O", 0.0384, 0.941, 0.0632], ["Sc", 0.8694, 0.4011, 0.2625], ["O", 0.8077, 0.4707, 0.0889], ["Nb", 0.033, 0.8958, 0.2168], ["O", 0.2525, 0.5466, 0.7056], ["Sc", 0.342, 0.8469, 0.2405], ["O", 0.2009, 0.7748, 0.6407], ["O", 0.4941, 0.451, 0.3138], ["O", 0.2541, 0.1072, 0.754], ["O", 0.8976, 0.2626, 0.1302], ["O", 0.8262, 0.4604, 0.4448], ["Sc", 0.9891, 0.9932, 0.8858], ["Nb", 0.4387, 0.397, 0.9768], ["Sc", 0.9512, 0.5945, 0.4699], ["Nb", 0.2027, 0.0992, 0.4082], ["O", 0.4815, 0.6473, 0.6981], ["Nb", 0.876, 0.6876, 0.7703], ["O", 0.9851, 0.5734, 0.8376], ["O", 0.1904, 0.9328, 0.3345], ["O", 0.0868, 0.6963, 0.3927], ["O", 0.5012, 0.1283, 0.1729], ["O", 0.5641, 0.981, 0.8646], ["Nb", 0.6238, 0.0099, 0.1877], ["O", 0.1631, 0.1941, 0.0383], ["Sc", 0.1696, 0.2515, 0.8752], ["O", 0.5576, 0.7071, 0.9249]]}, "notes_on_the_results": {"why_null": "Values of dielectric_dependent_pbe0_with_vibrations that aren't known to be sound are left out."}, "run_times": ["r²SCAN and HSE06 on the channel's crystal in our DFT code (4 atoms): 11 s on 16 vCPUs (Intel Xeon).", "melt and quench of the insulator on the channel with PET-MAD, 10 runs (282 atoms): 1,311 to 2,755 s each on 16 vCPUs (AMD EPYC).", "r²SCAN relaxation of the stack in our DFT code, 10 runs (372 atoms): 383 to 1,367 s each on 16 vCPUs (AMD EPYC, Intel Xeon).", "melt, quench and vibrations of the glass with PET-MAD, on its energy's gradient, 6 runs (99 atoms): 1,687 to 1,873 s each on 4 vCPUs (Intel Xeon).", "r²SCAN relaxation of the glass in our DFT code, 6 runs (99 atoms): 183 to 858 s each on 16 vCPUs (AMD EPYC, Intel Xeon).", "levels of the glass in our DFT code, once with HSE06 and twice with dielectric-dependent PBE0, 6 runs (99 atoms): 219 to 718 s each on 16 vCPUs (AMD EPYC, Intel Xeon)."]}